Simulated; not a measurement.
{"formula": "Tb2TiO5", "space_group": "Pnma", "property": "Bader charges", "method": {"name": "r²SCAN, with Bader's analysis of the density", "program": "our DFT code", "known_error": "In our tests on ten compounds of lanthanides with 4f in the core, our DFT code's charge on the lanthanide was 0.03 to 0.08 e higher than VASP's, and no other element's differed by more."}, "notes": ["Sites are numbered by element in the order of the structure's list, and are given only where an element's atoms differ by 0.05 e or more.", "A Bader charge is not an oxidation state: in a salt it's usually smaller, and in an alloy it also counts how the atoms share the space.", "Our own script averages the atoms' charges, and gives any maximum of the density on a bond between two like atoms of a non-metal or metalloid to those atoms.", "The remaining notes are on the crystal's structure and ground state.", "Tb is calculated as trivalent, with its 4f electrons held in the core, so their moment and levels are left out. Its PAW file is pslibrary's, regenerated with an added f projector that was set by agreement with VASP.", "Tb's filled 4f level can really lie above the anions' bands, and narrow the gap greatly.", "The gap in r²SCAN is usually too narrow, unless a real 4f level lies inside it."], "caution": "The crystal's structure or ground state is in some doubt; see the notes after the results.", "values": {"mean_charges_e": {"Tb": 2.22, "Ti": 2.28, "O": -1.34}, "charges_of_unlike_sites_e": {"O1": -1.27, "O2": -1.34, "O3": -1.33, "O4": -1.31, "O5": -1.45}, "mean_basin_volumes_Å3": {"Tb": 13.8, "Ti": 7.6, "O": 14.6}}, "structure": {"cell": {"a": 10.381, "b": 3.704, "c": 11.275}, "sites": [["Tb", "4c", 0.1145, 0.25, 0.2233], ["Tb", "4c", 0.1367, 0.25, 0.5558], ["Ti", "4c", 0.1745, 0.25, 0.8802], ["O", "4c", 0.008, 0.25, 0.8455], ["O", "4c", 0.2238, 0.25, 0.0419], ["O", "4c", 0.257, 0.25, 0.7298], ["O", "4c", 0.2643, 0.25, 0.3829], ["O", "4c", 0.4933, 0.25, 0.1049]], "relaxed_in": "r²SCAN", "starting_structure": "a calculated one from the Materials Project"}, "ground_state": {"method": "r²SCAN", "program": "our DFT code", "energy_above_hull_meV_per_atom": 0, "magnetic_order_without_4f_moments": "none"}, "notes_on_the_results": {"notes": ["The remaining notes are on the crystal's structure and ground state.", "Learned potentials relaxed some other structures of this formula and put them higher, and DFT didn't calculate them, so one may still be lower."]}, "run_times": {"this_property": ["Our DFT code, r²SCAN single point with Bader charges (32 atoms, 90 k-points): 23 s on 16 vCPUs (AMD EPYC)."]}}